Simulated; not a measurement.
{"formula": "Sr4Ti3O10", "space_group": "I4/mmm", "property": "electronic permittivity and Born charges", "method": {"name": "HSE06 perturbation theory, with the ions held, on the structure from r²SCAN", "program": "dft", "known_error": "In our tests of HSE06 on 19 crystals without moments, the electronic permittivity was typically 2% from the measured one, and at worst 35% too low."}, "notes": ["The indices and the reflectance, at normal incidence, hold well below the gap and above the vibrations, and the polarisability is by Clausius and Mossotti's relation. A single permittivity is a mean over directions, and the single index and the reflectance follow from the mean electronic permittivity. The principal indices are listed lowest first, and the birefringence is their spread.", "Tensors have x along a and y in the plane of a and b, and a Born tensor is that of the atom at its site's listed position, with a row for each direction of the field. An element's sites are numbered in the structure's order.", "The structure's stability wasn't tested in HSE06.", "The remaining notes are on the crystal's structure and ground state.", "The gap in r²SCAN is typically 20 to 30% too narrow, by our tests."], "structure": {"cell": {"a": 3.905, "c": 28.146}, "sites": [["Sr", "4e", 0, 0, 0.2976], ["Sr", "4e", 0, 0, 0.4315], ["Ti", "2a", 0, 0, 0], ["Ti", "4e", 0, 0, 0.1401], ["O", "4c", 0, 0.5, 0], ["O", "4e", 0, 0, 0.0694], ["O", "4e", 0, 0, 0.2093], ["O", "8g", 0, 0.5, 0.1389]], "relaxed_in": "r²SCAN", "starting_structure": "a calculated one from the Materials Project"}, "values": {"electronic_permittivity": 4.66, "refractive_index": 2.16, "principal_refractive_indices": [2.142, 2.166, 2.166], "birefringence": 0.024, "reflectance_below_the_gap": 0.134, "electronic_polarisability_Å3_per_formula_unit": 28.1, "electronic_permittivity_tensor": [[4.69, 0, 0], [0, 4.69, 0], [0, 0, 4.59]], "born_charges_e": [{"site": "Sr1", "mean": 2.56, "tensor": [[2.37, 0, 0], [0, 2.37, 0], [0, 0, 2.94]]}, {"site": "Sr2", "mean": 2.46, "tensor": [[2.54, 0, 0], [0, 2.54, 0], [0, 0, 2.3]]}, {"site": "Ti1", "mean": 6.6, "tensor": [[6.81, 0, 0], [0, 6.81, 0], [0, 0, 6.18]]}, {"site": "Ti2", "mean": 6.44, "tensor": [[6.69, 0, 0], [0, 6.69, 0], [0, 0, 5.96]]}, {"site": "O1", "mean": -3.05, "tensor": [[-1.96, 0, 0], [0, -5.46, 0], [0, 0, -1.74]]}, {"site": "O2", "mean": -2.96, "tensor": [[-1.97, 0, 0], [0, -1.97, 0], [0, 0, -4.94]]}, {"site": "O3", "mean": -2.72, "tensor": [[-2.0, 0, 0], [0, -2.0, 0], [0, 0, -4.16]]}, {"site": "O4", "mean": -3.02, "tensor": [[-1.97, 0, 0], [0, -5.36, 0], [0, 0, -1.73]]}]}, "measured": ["Measured: electronic permittivity 4.7 (powder, infrared reflectivity fit)."], "ground_state": {"method": "r²SCAN", "program": "dft", "energy_above_hull_meV_per_atom": 0, "magnetic_order": "none"}, "notes_on_the_results": {"notes": ["The field's k-mesh was a little too coarse. So the response is corrected by two thirds of the change that r²SCAN shows from that mesh to a converged one, since HSE06's electronic permittivity changed by about that share in our tests. Uncorrected, its mean is 4.63."]}, "run_times": {"this_property": ["HSE06 single point (17 atoms, 25 k-points): 15 s on 16 vCPUs (Intel Xeon).", "HSE06 DFPT permittivity and Born charges with their ground state (17 atoms, 25 k-points): 4.8 min on 16 vCPUs (AMD EPYC).", "r²SCAN DFPT permittivity and Born charges with their ground state (17 atoms, 25 k-points): 76 s on 4 vCPUs (AMD EPYC).", "r²SCAN DFPT permittivity and Born charges with their ground state (17 atoms, 81 k-points, 200-point k-mesh for the field's response in a reduced basis): 2.3 min on 16 vCPUs (AMD EPYC).", "Together these used 2.0 vCPU-hours."]}}